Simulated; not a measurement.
{"formula": "W3CoB3", "space_group": "Cmcm", "property": "electric field gradients and quadrupole couplings", "method": {"name": "r²SCAN", "program": "dft", "known_error": "In our tests on 74 crystals, 83 quadrupole couplings of various elements lay typically 10% from the measured ones, and within 25% four times in five, though small ones can be far off."}, "notes": ["The gradients are for atoms at rest. Vzz is the tensor's principal value of largest size. A coupling is the size of eQVzz/h, for the isotope's tabulated quadrupole moment Q (Stone, IAEA, INDC(NDS)-0833, 2021). A site's number counts its element's sites in the structure's order.", "Spin–orbit coupling is left out, which can move the gradients at and beside W. In our tests it moved some heavy elements' by next to nothing, and Bi's in Bi₂Se₃ by over half.", "We haven't compared a gradient at W1 and W2 with measurement, so the known error doesn't cover it."], "caution": "Some of these results are doubtful; see the notes after them.", "values": {"sites": {"W1": {"Vzz_1e21_V_per_m2": 9.18, "asymmetry": 0.97}, "W2": {"Vzz_1e21_V_per_m2": -6.21, "asymmetry": 0.09}, "Co": {"Vzz_1e21_V_per_m2": 3.05, "asymmetry": 0.23, "isotope": "59Co", "quadrupole_coupling_size_MHz": 31.0, "highest_NQR_line_MHz": 6.6}, "B1": {"Vzz_1e21_V_per_m2": -0.26, "asymmetry": 0.3, "Vzz_axis": "along a", "isotope": "11B", "quadrupole_coupling_size_MHz": 0.254, "highest_NQR_line_MHz": 0.129}, "B2": {"Vzz_1e21_V_per_m2": -0.56, "asymmetry": 0.89, "Vzz_axis": "along a", "isotope": "11B", "quadrupole_coupling_size_MHz": 0.553, "highest_NQR_line_MHz": 0.311}}}, "structure": {"cell": {"a": 3.167, "b": 8.412, "c": 10.727}, "sites": [["W", "4c", 0, 0.0013, 0.25], ["W", "8f", 0, 0.2885, 0.1064], ["Co", "4a", 0, 0, 0], ["B", "4c", 0, 0.7083, 0.25], ["B", "8f", 0, 0.4153, 0.6023]], "relaxed_in": "r²SCAN", "starting_structure": "a measured one from the Crystallography Open Database"}, "ground_state": {"method": "r²SCAN", "program": "dft", "energy_above_hull_meV_per_atom": 0, "magnetic_order": "none"}, "notes_on_the_results": {"notes": ["By Löwdin's projections, B1's p orbital along the axis of Vzz holds 0.94 electrons, and the two across it 0.88 each on average; B2's p orbital along the axis of Vzz holds 0.97 electrons, and the two across it 0.89 each on average. These counts move charge from anions to cations, so they compare only between sites with like neighbours, and to about 0.03 electron. So small an imbalance says little about the gradient.", "At W1, W2 and Co, a coarser mesh of k-points may change the gradient by up to a quarter, or by 0.04 × 10²¹ V/m² where it is small.", "Where the asymmetry is near 1, Vzz's sign and axis say little."]}, "run_times": {"this_property": ["r²SCAN single point with electric field gradients, 2 runs (14 atoms): 11 s (1,280 k-points) and 11 s (648 k-points) on 16 vCPUs (AMD EPYC).", "r²SCAN single point (14 atoms, 648 k-points): 8 s on 16 vCPUs (AMD EPYC).", "Together these used 8.0 vCPU-minutes."]}}